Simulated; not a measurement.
{"formula": "TiRhSn", "space_group": "P-62m", "property": "Mössbauer parameters", "of": {"nucleus": "119Sn"}, "method": {"name": "r²SCAN", "program": "dft", "known_error": "In our tests its isomer shifts missed 27 measured ones by 0.12 mm/s on average, and its splittings were typically a quarter off, and too large for tin(II)."}, "notes": ["The parameters are for atoms at rest. Velocities are for the γ ray of 23.87 keV. The splitting has the sign of eQVzz, for the excited level's tabulated quadrupole moment Q of −132 mb (Stone, IAEA, INDC(NDS)-0833, 2021).", "The hyperfine field rests on the calculated magnetic order, leaves out its orbital and dipolar parts, and isn't given as a value. At Sb in Pd₂MnSb it was 15% too large (Phys. Rev. C 13, OSTI 7362589).", "The isomer shift is against CaSnO₃ or SnO₂, from the density at the nucleus by a straight line that is fitted to the measured shifts of 27 sites. How well it ranks similar crystals hasn't been tested.", "Spin–orbit coupling is left out, which can move the gradients at and beside Sn. In our tests it moved some heavy elements' by next to nothing, and Bi's in Bi₂Se₃ by over half.", "The gradients are those of the magnetic state, whose order, uneven filling of the orbitals or slight distortion can give a site a gradient or an asymmetry that the structure's symmetry forbids.", "A range runs over a site's atoms, which the magnetic state makes differ.", "The remaining notes are on the crystal's structure and ground state.", "r²SCAN puts grey tin, the reference for Sn, about 0.1 eV per atom too far below white tin, the metal (against the real difference in Mehl et al., arXiv:2010.07168). So a metal's formation energy can be about 0.1 eV too high for each Sn atom, as our fit to measured intermetallics also finds, with a wide scatter. That changes its energy above the hull only where elemental Sn is a competing phase."], "caution": "The crystal's structure or ground state is in some doubt; see the notes after the results.", "structure": {"cell": {"a": 7.497, "c": 3.145}, "sites": [["Ti", "3f", 0.3796, 0, 0], ["Rh", "1a", 0, 0, 0], ["Rh", "2d", "1/3", "2/3", 0.5], ["Sn", "3g", 0.7121, 0, 0.5]], "relaxed_in": "r²SCAN", "starting_structure": "a calculated one from the Alexandria database"}, "values": {"sites": {"Sn": {"isomer_shift_mm_per_s": 1.51, "quadrupole_splitting_mm_per_s": -1.11, "Vzz_1e21_V_per_m2": 13.3, "asymmetry": {"from": 0.14, "to": 0.23}, "Vzz_axis": "along c", "contact_hyperfine_field_T": null}}}, "ground_state": {"method": "r²SCAN", "program": "dft", "energy_above_hull_meV_per_atom": 81, "magnetic_order": "ferrimagnetic", "kind_of_order_is_decided_in_this_method": false}, "notes_on_the_results": {"notes": ["At Sn the calculation gives a contact hyperfine field of −0.6 to +2.9 T, counted as positive along the crystal's net spin moment.", "By Löwdin's projections, Sn's valence shell holds 1.33 s and 3.05 p electrons, of which the p orbital along the axis of Vzz holds 0.90 electrons, and the two across it 1.08 each on average. These counts move charge from anions to cations, so they compare only between sites with like neighbours, and to about 0.03 electron. In our tests an imbalance of under 0.2 electron followed the gradient poorly. In a few test crystals an s electron was worth about +3.6 mm/s of shift, and a p electron −0.4.", "The remaining notes are on the crystal's structure and ground state.", "Another structure of this formula, one from Alexandria in space group Cm, lies 73 meV per atom below the crystal.", "The magnetic order is undecided, since the lowest states are too close to rank with confidence. DFT often gives a metal weak moments that the real one lacks, so this one's may not be real.", "In its magnetic order, a distortion shifts atoms by up to 0.02 Å, which is averaged out in the structure that is given."]}, "run_times": {"this_property": ["r²SCAN single point with electric field gradients, 2 runs (9 atoms, spin-polarised): 2.1 min (1,200 k-points) and 6.3 min (2,688 k-points) on 16 vCPUs (Intel Xeon).", "r²SCAN single point (9 atoms, 784 k-points, spin-polarised): 1.8 min on 16 vCPUs (Intel Xeon).", "Together these used 2.7 vCPU-hours."]}}